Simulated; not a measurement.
{"formula": "SrEu2I6", "space_group": "P-31m", "property": "effective masses", "method": {"name": "r²SCAN+rVV10 without spin–orbit coupling or phonons, as the bare bands' conductivity masses, averaged over each edge's carriers at 300 K", "program": "The DFT code and BoltzTraP2 26.3.1", "known_error": "We have no test on magnets or on bands as narrow as its holes', whose masses depend strongly on the functional, and whose real carriers often hop as small polarons."}, "notes": ["A carrier's mass is the harmonic mean over directions.", "The distance to the next band is the least at one k-point, among the states within 0.1 eV of the edge.", "A density-of-states mass is that of one band with both spins which would hold as many carriers.", "Spin–orbit coupling on its heavy atoms can change the masses markedly.", "Spin–orbit coupling splits a degenerate valence top, and can make the holes' density-of-states mass lighter.", "The moments are held in their order, which a real crystal may have lost at 300 K. Another order, even of nearly the same energy, can halve or double a heavy mass.", "Values are capped at 50 mₑ. A heavier mass is only rough, and the interpolation's noise can make it far too light.", "r²SCAN+rVV10 puts europium's filled 4f states too high, so the holes here may be theirs where a real crystal's aren't.", "The remaining notes are on the crystal's structure and ground state.", "r²SCAN can make the volume of a compound of divalent Eu 5% too small.", "r²SCAN puts europium's filled 4f states too high, so the real gap may be much wider than r²SCAN's.", "With spin–orbit coupling a gap in r²SCAN+rVV10 is usually too narrow, so it needn't be nearer the real one than the gap without.", "r²SCAN+rVV10 can choose the wrong magnetic order, or give one to a crystal that really has none."], "caution": "Some of these results are doubtful; see the notes after them.", "structure": {"cell": {"a": 8.061, "c": 7.19}, "sites": [["Sr", "1a", 0, 0, 0], ["Eu", "2d", "1/3", "2/3", 0.5], ["I", "6k", 0.3431, 0, 0.2443]], "relaxed_in": "r²SCAN+rVV10", "starting_structure": "a calculated one from the Alexandria database"}, "values": {"electron_mass_mₑ": 0.64, "electron_masses_by_direction_mₑ": {"in the ab plane": 0.53, "along c": 1.1}, "electron_density_of_states_mass_mₑ": 0.97, "effective_density_of_conduction_states_at_300_K_per_cm3": 2.4e+19, "conduction_bottom_at": "M", "distance_to_the_next_conduction_band_of_its_spin_eV": 0.28, "distance_to_the_conduction_bottom_of_the_other_spin_eV": 0.41, "hole_mass_mₑ": "over 50", "hole_masses_by_direction_mₑ": {"in the ab plane": "over 50", "along c": "over 50"}, "hole_density_of_states_mass_mₑ": 27, "effective_density_of_valence_states_at_300_K_per_cm3": 3.5e+21, "valence_top_at": "Γ", "distance_to_the_next_valence_band_of_its_spin_eV": 0.0, "distance_to_the_valence_top_of_the_other_spin_eV": 2.58}, "ground_state": {"method": "r²SCAN+rVV10", "program": "dft", "energy_above_hull_meV_per_atom": 37, "magnetic_order": "ferromagnetic", "kind_of_order_is_decided_in_this_method": false}, "notes_on_the_results": {"notes": ["Holes, whose edge lies at Γ: 110 mₑ in the ab plane and 210 along c, with a harmonic mean of 130. Their density-of-states mass, that of one band with both spins which would hold as many carriers as all their valleys do, is 27.0 mₑ. Three bands of one spin meet at the edge, to within 5 meV. The other spin's edge lies about 2.58 eV lower.", "The gap of these bands, 1.32 eV, is well under HSE06's, 3.35, so their edges may be other states than the real ones, or have other shapes.", "The remaining notes are on the crystal's structure and ground state.", "The magnetic order is undecided, since the lowest states are too close to rank with confidence.", "The gap depends on the order: in r²SCAN+rVV10 and on the same k-points, another state, with opposed spins and no net moment, has a gap that is 0.11 eV wider."]}, "run_times": {"this_property": ["r²SCAN+rVV10 single point with band energies, 6 runs (9 atoms, 150 k-points, spin-polarised): from 28 s (bands at 24 k-points) to 95 s (bands at 320 k-points) on 16 vCPUs (Intel Xeon), summing to 5.7 min.", "BoltzTraP2, band interpolation and Boltzmann transport (9 atoms, 18 bands, 415 irreducible k-points): 22 s on 4 vCPUs (AMD EPYC).", "Together these used 92 vCPU-minutes."]}}